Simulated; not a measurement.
{"formula": "Zn4InGaO7", "space_group": "P6_3/mmc", "property": "a calculation that gave no result", "of": {"calculation": "a search for hops in a learned potential", "settings": {"ion": "O", "by": "interstitial"}}, "method": {"name": "a search for hops in a learned potential, for the crystal as relaxed in r²SCAN", "program": "UPET 0.3.1, and the DFT code"}, "notes": ["The remaining notes are on the crystal's structure and ground state.", "The gap of an oxide of Zn, Cd, In or tetravalent Sn in r²SCAN is often half the real one."], "structure": {"cell": {"a": 3.279, "c": 32.833}, "sites": [["Zn", "4e", 0, 0, 0.1713], ["Zn", "4f", "1/3", "2/3", 0.0928], ["In", "2a", 0, 0, 0], ["Ga", "2c", "1/3", "2/3", 0.25], ["O", "2b", 0, 0, 0.25], ["O", "4e", 0, 0, 0.1114], ["O", "4f", "1/3", "2/3", 0.0331], ["O", "4f", "1/3", "2/3", 0.19]], "relaxed_in": "r²SCAN", "starting_structure": "a calculated one from the Materials Project"}, "ground_state": {"method": "r²SCAN", "program": "dft", "energy_above_hull_meV_per_atom": 13, "magnetic_order": "none"}, "notes_on_the_results": {"notes": ["No barrier is given for interstitial O, since the search in the learned potential failed to reach the saddle of a hop that may decide the barrier, and a second search, in PET-OMat, gave no sound path either. So DFT had no sound path to calculate. The search ran in the learned potential PET-MAD, in a supercell of 182 atoms that repeats every 8.7 Å, with the crystal's lattice held. The interstitial and its saddles were then relaxed again in a cell of 364 atoms (8.7 Å), whose energies are given. The potential has no notion of charge. The interstitial can rest in several forms. Form A is at (0.24, 0.12, 0.10), with 2 Zn at 1.93 Å and 1 O at 1.46 Å. Form B, which is 0.01 eV higher, is at (0.11, 0.21, 0.12), with 2 Zn at 1.92 Å and 1 O at 1.46 Å. Form C, which is 0.11 eV higher, is at (0.13, 0.57, 0.17), with 2 Zn at 1.94 Å and 1 O at 1.46 Å. Form D, which is 0.19 eV higher, is a pair of O atoms 1.45 Å apart that share one O3 site. Energies are counted from the interstitial's lowest form. The interstitial's lowest hops are one from form A to form A, in which 2 atoms move together, by 0.75 and 0.75 Å, with its saddle at 0.07 eV; one from form B to form B, of 0.74 Å, at 0.08 eV; one from form A to form A, in which 2 atoms move together, by 2.72 and 2.71 Å, at 1.17 eV; one from form A to form A, in which 2 atoms move together, by 2.71 and 2.71 Å, at 1.18 eV; one from form B to form B, in which 2 atoms move, but not in step, by 2.80 and 2.80 Å, at 1.19 eV. Of 80 candidate hops, 6 were followed to a saddle. As the potential relaxes them, without DFT, the hops that it followed to a saddle cross the crystal in the ab plane at 1.17 eV, which is at best an upper limit. That figure doesn't count as a value. Halfway along, and roughly relaxed by the potential in the smaller cell, 2 hops whose saddles weren't reached lie at 0.00 eV and 0.07 eV. The search broke down there, so that is no result. The search was then repeated with PET-OMat as the potential. As the potential relaxes them, without DFT, the hops that it followed to a saddle cross the crystal in the ab plane at 0.56 eV, which is at best an upper limit. That figure doesn't count as a value. Halfway along, and roughly relaxed by the potential in the smaller cell, one hop whose saddle wasn't reached lies at 0.05 eV. The search broke down there, so that is no result. Its band had its highest image at 9.69 eV when given up, which is no result either. Every barrier, place, length and energy here, but the perfect crystal's, comes from structures that the learned potential relaxed and DFT didn't. Fixed settings of the search for hops, unless a run says otherwise: BFGS relaxes the defect's forms to 0.015 eV/Å or for 150 steps, whichever comes first. Each hop is first relaxed halfway along, in up to 5 of the roomiest ways past the atoms in between. Only hops that may bear on a barrier, and a few more, get a band, by one of those ways. Another way gets one only if its middle lies below that band's top, so a lower way can be missed. A band starts with 5 to 9 images between its ends, and has springs of 1 eV/Å² and the improved tangent. FIRE moves it to 0.3 eV/Å or for 25 steps, and then, with its top image climbing and looser limits for the others, to 0.04 eV/Å or for 80 steps. A band that passes a resting place is split there. A top image that hasn't settled is then moved on its own, by BFGS. A hop is given up if its ends relax to other places, if over 0.12 eV/Å is left on its top image, or if an atom jumps over 2.2 Å between images. In a larger cell BFGS relaxes each form and saddle to 0.01 eV/Å or for 110 steps, with a saddle kept from moving along its band. Any band still running 120 minutes into the search is stopped, and so is any relaxation at 180 minutes. Within one search, any second potential only recalculates the energies, with no atom moved, and its figures aren't given here."]}, "run_times": {"this_calculation": ["The learned potential PET-MAD, relaxations and nudged elastic bands for an interstitial's hops, then single points of the smaller cell in PET-OMat (183 atoms, at least 6 paths, minima and saddles relaxed again with 365 atoms): 2.1 h on 16 vCPUs (AMD EPYC).", "The learned potential PET-OMat, relaxations and nudged elastic bands for an interstitial's hops, then single points of the smaller cell in PET-MAD (183 atoms, at least 16 paths, minima and saddles relaxed again with 365 atoms): 2.1 h on 16 vCPUs (AMD EPYC).", "Together these used 66 vCPU-hours."]}}